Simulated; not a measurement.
{"formula": "CaSiO3", "space_group": "P2_1/c", "property": "point defect", "of": {"defect": "O vacancy", "site": ["O", "4e", 0.2369, 0.6278, 0.0099]}, "method": {"name": "HSE06 supercell at one k-point, with the atoms held where r²SCAN left them after a search in PBEsol, and corrected for its size", "program": "VASP 6.6.1, with our DFT code for the band gap and the permittivities, and pydefect 0.10.1 for the correction", "known_error": "Seven anion vacancies' levels were 0.5 eV from measured ones on average."}, "notes": ["Only the nearest neighbours are listed, so longer bonds may be left out.", "The remaining notes are on the crystal's structure and ground state.", "The gap in r²SCAN is typically 20 to 30% too narrow, by our tests."], "caution": "Some of these results are doubtful; see the notes after them.", "values": {"host_band_gap_eV": 6.71, "stable_charges": [2, 0, -1], "transition_levels": [{"charges": "+2/0", "above_valence_band_eV": 3.49, "below_conduction_band_eV": 3.22}, {"charges": "0/-1", "above_valence_band_eV": 6.64, "below_conduction_band_eV": 0.07}]}, "structure": {"cell": {"a": 7.075, "b": 7.32, "c": 15.417, "beta": 95.51}, "sites": [["Ca", "4e", 0.0289, 0.1246, 0.2527], ["Ca", "4e", 0.2601, 0.6266, 0.5998], ["Ca", "4e", 0.2632, 0.1218, 0.602], ["Si", "4e", 0.2306, 0.1584, 0.9075], ["Si", "4e", 0.2306, 0.5924, 0.9076], ["Si", "4e", 0.4434, 0.6238, 0.3015], ["O", "4e", 0.0346, 0.6392, 0.8494], ["O", "4e", 0.0358, 0.1124, 0.8479], ["O", "4e", 0.2337, 0.1223, 0.0092], ["O", "4e", 0.2369, 0.6278, 0.0099], ["O", "4e", 0.2725, 0.1242, 0.39], ["O", "4e", 0.2997, 0.6238, 0.2144], ["O", "4e", 0.3299, 0.1253, 0.201], ["O", "4e", 0.4063, 0.6967, 0.8644], ["O", "4e", 0.4076, 0.0556, 0.8642]], "relaxed_in": "r²SCAN", "starting_structure": "a measured one from the Crystallography Open Database"}, "ground_state": {"method": "r²SCAN", "program": "our DFT code", "energy_above_hull_meV_per_atom": 0, "magnetic_order": "none"}, "notes_on_the_results": {"notes": ["Charges from +2 to −2 were calculated, in a supercell of 120 atoms whose images lie 10.2 Å apart. There, at one mean-value k-point, away from Γ, VASP relaxed twelve defect structures with PBEsol, and then, with r²SCAN, the best at each charge that the defect held. A relaxation stops, often at its first step in the second functional, once it is predicted to gain under 4 meV more in the first or 8 meV in the second, and that gain is counted. One that runs out of steps may have up to 50 meV left. The size correction (after Kumagai and Oba) uses a static permittivity of 6.8 to 7.3 by axis. Of three sites it is on the one that is lowest at a charge of +2, by 0.57 and 2.52 eV in PBEsol. Its other charges were started only there, and on another site its levels may differ. Of the nine sites that O has, only three were calculated.", "VASP then ran HSE06 on five of the defect's structures and on the perfect cell, with the atoms held. Those are the states that were stable in r²SCAN or might become so, and the hybrid hasn't tested any other charge. The valence-band top is the perfect cell's highest level, moved by r²SCAN's step from its k-point to the true top, and the gap of 6.7 eV is HSE06's by our DFT code.", "As the Fermi level rises through the gap, the defect's charge goes from +2 to 0, then −1. (+2/0) lies 3.49 eV above the valence-band top and 3.22 eV below the conduction-band bottom. It takes more than one electron at once (negative U), and there the charge +1 lies 0.64 eV higher. (0/−1) lies 6.64 eV above the valence-band top and 0.07 eV below the conduction-band bottom.", "Counting from the valence-band top, the study from r²SCAN's energies, in the same gap, has (+2/0) at 3.44 eV; (0/−1) at 6.50 eV.", "At a charge of +2, one Si atom nearby moves 1.3 Å away from the site, and then has 4 O at 1.60 to 1.73 Å. At a charge of 0, its nearest Si (at first 1.60 Å away) moves about 0.2 Å inwards. At a charge of −1, with one unpaired electron and 43% of the atoms' spin on two Ca, its nearest Si (at first 1.60 Å away) moves about 0.25 Å inwards.", "The level (0/−1) lies so near the conduction-band bottom that the charge −1 may not be stable. HSE06 often makes so wide a gap too narrow, by a few tenths of an eV or, in the widest, by over 2 eV, so levels may lie further from one edge or both than is given, and one just inside the true gap may be missed."]}, "run_times": {"this_property": ["Our DFT code, r²SCAN single point (60 atoms, 18 k-points): 12 s on 16 vCPUs (AMD EPYC).", "Our DFT code, HSE06 single point with band energies (60 atoms, 8 k-points, bands at 1 k-point): 2.9 min on 32 vCPUs (AMD EPYC).", "Our DFT code, r²SCAN single point with band energies (60 atoms, 24 k-points, bands at 4 k-points): 21 s on 16 vCPUs (AMD EPYC).", "Our DFT code, r²SCAN DFPT Γ-point phonons, permittivity and Born charges with their ground state (60 atoms, 18 k-points, further k-points of its own for the field's response): 5.3 min on 16 vCPUs (AMD EPYC).", "pydefect, finite-size charge corrections, 18 runs: 2 to 3 s each on 4 vCPUs, summing to 50 s.", "Its runs, timed or not, include those on the perfect crystal, and the semilocal search for the defect's structures."]}}